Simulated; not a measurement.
{"formula": "RbPuI6", "space_group": "C2/m", "property": "relaxed structure and formation energy", "method": {"name": "r²SCAN+rVV10", "program": "dft", "known_error": "On compounds of Pa to Cm in our tests, with or without rVV10, it missed over 50 measured formation enthalpies by 0.07 to 0.08 eV per atom and 147 volumes by 2.2% on average."}, "notes": ["A learned potential took the relaxation's first steps, and DFT finished it. No distortion of lower symmetry was looked for, except any that an order of spins or orbitals brings, so the crystal may be unstable against one.", "The values with spin–orbit coupling rest on a further run, with no atom moved and the spins started along c. All the others leave it out. With Pa to Cm we haven't tested the coupling's effect on the formation energy against measurement, and it can differ much between functionals and between programs.", "The hull is built from a list of measured and predicted phases of these elements, in the same method. Most of those were relaxed by a learned potential and then loosely by DFT, which in a few left the potential's cell as it was.", "In our tests the cohesive energies of Th to Cm missed by up to 1 eV per atom.", "The density takes Pu's mass number as 244.", "The states at the Fermi level are averaged over about 0.1 eV.", "A label such as I1 counts that element's sites, in the structure's order.", "The formation energy is relative to bcc Rb, distorted δ-Pu (not its usual form, antiferromagnetic in r²SCAN+rVV10, unlike the real metal) and solid I₂.", "Our list of phases has no other structure of this formula, so none was compared.", "A partly filled 5f shell has several states in r²SCAN, and a calculation can end in one that is up to 0.1 eV per atom above the lowest, with another gap and another ranking of the magnetic orders.", "The moments on plutonium are the spins alone, without the orbital moment, which opposes the spin and is usually as large or larger. The real moments on plutonium, and their order, may be quite different, or they may vanish.", "Plutonium has no stable isotope, so this crystal is radioactive.", "r²SCAN+rVV10 can give a metal moments that are too large, or that the real one lacks, and can choose the wrong order."], "caution": "Some of these results are doubtful; see the notes after them.", "structure": {"cell": {"a": 9.541, "b": 10.936, "c": 7.044, "beta": 102.9}, "sites": [["Rb", "2a", 0, 0, 0], ["Pu", "2d", 0, 0.5, 0.5], ["I", "4i", 0.2075, 0, 0.5775], ["I", "8j", 0.0928, 0.3054, 0.7953]], "relaxed_in": "r²SCAN+rVV10", "before_relaxation": {"source": "a calculated one from the Alexandria database", "space_group": "C2/m", "cell": {"a": 10.086, "b": 10.404, "c": 9.369, "beta": 120.73}, "sites": [["Rb", "2a", 0, 0, 0], ["Pu", "2d", 0, 0.5, 0.5], ["I", "4i", 0.2087, 0, 0.4973], ["I", "8j", 0.1256, 0.2984, 0.7604]]}}, "values": {"formation_energy_eV_per_atom": -1.038, "energy_above_hull_meV_per_atom": 122, "cohesive_energy_eV_per_atom": 2.69, "band_gap_eV": 0.0, "states_at_fermi_level_per_eV_per_atom": 0.31, "unenhanced_sommerfeld_coefficient_mJ_per_K2_per_mol_of_atoms": 0.73, "density_g_per_cm3": 5.06, "volume_Å3_per_atom": 44.78, "magnetic_order": "antiferromagnetic", "kind_of_order_is_decided_in_this_method": true, "net_moment_μB_per_formula_unit": 0.0, "formation_energy_with_spin_orbit_eV_per_atom": -1.049, "band_gap_with_spin_orbit_eV": 0.0, "states_at_fermi_level_with_spin_orbit_per_eV_per_atom": 0.65, "dimensions_of_bonding": 3, "is_polar": false, "nearest_neighbours_Å": {"Pu–I": 2.96, "Rb–I": 3.82}, "neighbours": {"Rb": "12 I at 3.82 to 4.38 Å", "Pu": "6 I (2 at 2.96 and 4 at 2.97 Å) [PuI₆ octahedron]", "I1": "1 Pu at 2.96 Å and 2 Rb at 3.93 and 4.11 Å", "I2": "1 Pu at 2.97 Å and 2 Rb at 3.82 and 4.38 Å"}, "lowest_mixture_of_other_formulas": [{"formula": "PuI3", "space_group": "Cmcm", "share_of_atoms": 0.5, "formation_energy_eV_per_atom": -1.414, "structure_is_from": "the Materials Project"}, {"formula": "RbI3", "space_group": "Pnma", "share_of_atoms": 0.5, "formation_energy_eV_per_atom": -0.905, "structure_is_from": "the Materials Project"}], "energy_above_that_mixture_meV_per_atom": 122}, "notes_on_the_results": {"notes": ["The crystal's relaxation moved far from the starting structure.", "r²SCAN puts the filled 5f levels of plutonium too high and the empty ones too low, which can close a gap. Such salts are usually insulators, so the real crystal may well have a gap.", "With spin–orbit coupling it has no gap, as the last band that the electrons could fill and the next overlap by at least 0.10 eV. Without it there is none, as they overlap by at least 0.08 eV. The two overlaps come from different k-points, so a change in them needn't all be the coupling's. With so many states at the Fermi level, that doesn't mean that it is near a gap. Spin–orbit coupling's change in the states at the Fermi level is so large that it may come from a sharp peak in the density of states, and is then unreliable."]}, "run_times": {"relaxation_and_ground_state": ["The learned potential PET-OMat, first guess at the structure, which DFT may not use (8 atoms): 10 s on 4 vCPUs (AMD EPYC).", "r²SCAN+rVV10 single point, 6 runs (8 atoms, spin-polarised): from 39 s (48 k-points, light settings) to 68 s (32 k-points) on 4 vCPUs (AMD EPYC), summing to 4.6 min.", "r²SCAN+rVV10 single point, 10 runs (spin-polarised, light settings): from 18 s (8 atoms, 4×4×4 k-mesh) to 3.5 min (32 atoms, 16 k-points) on 16 vCPUs (AMD EPYC), summing to 8.8 min.", "r²SCAN+rVV10 relaxation, 6 runs (spin-polarised): from 2.3 min (16 atoms, 144 k-points, 2 steps) to 7.7 min (8 atoms, 270 k-points, 12 steps) on 16 vCPUs (AMD EPYC), summing to 31 min.", "r²SCAN+rVV10 single point with band energies (16 atoms, 144 k-points, bands at 129 k-points, spin-polarised): 2.5 min on 16 vCPUs (AMD EPYC).", "r²SCAN+rVV10 single point with density of states (16 atoms, 36 k-points, 288-point k-mesh for the density of states, spin-polarised): 84 s on 16 vCPUs (AMD EPYC).", "r²SCAN+rVV10+SOC single point with density of states (16 atoms, 36 k-points, 288-point k-mesh for the density of states): 14 min on 16 vCPUs (AMD EPYC).", "r²SCAN+rVV10+SOC single point with band energies (16 atoms, 36 k-points, bands at 12 k-points): 7.5 min on 16 vCPUs (AMD EPYC).", "Together these used 18 vCPU-hours."]}}